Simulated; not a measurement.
{"material": "amorphous Hf₁O₁.₂₂N₀.₅₂ on SiGe", "family": "amorphous insulators on silicon, germanium and other cubic channels", "design": {"channel": "SiGe", "host": "Hf", "guest": null, "share": 0.2, "nitrogen": 0.3}, "what": "one periodic stack of amorphous Hf₁O₁.₂₂N₀.₅₂ and SiGe(001), with two interfaces", "formula": "Hf45Ge44N28O64Si44", "method": "A stack is periodic, with two abrupt interfaces on SiGe(001), and has no native oxide, interlayer, hydrogen or fixed charge. The insulator has just enough extra anions to take the electrons of the faces' cut bonds. The channel is an unstrained, ordered cell of eight atoms, and not a random alloy. The insulator was melted and quenched between the faces by the learned potential PET-MAD, with every mass set to 25 u, under restraints that keep the channel whole, its back bonds free of anions, the anions apart and the film unpolarised. Then r²SCAN relaxed it for up to about eight steps at one k-point, with the channel's inner planes held, and lined up the two sides by the potentials at their atoms. The insulator's edges are medians over 6 cells of the glass alone, which PET-MAD quenched and r²SCAN relaxed. They are from PBE0 with 1/ε∞ of exact exchange, in one snapshot of PET-MAD's zero-point and 300 K vibrations. The channel's edges are HSE06's at r²SCAN's lattice, with the valence edge raised as spin–orbit coupling raises r²SCAN's. The code is our DFT code, but for the channel's lattice and spin–orbit shift and the glass's ε∞, which are VASP's.", "check_against_measurements": {"summary": "This method failed its check, against internal photoemission from one group on 12 channels and photoemission from seven groups on silicon. Between channels, a change in the insulator's conduction edge over the channel's valence edge was 0.68 eV off (root mean square), where 0.5 was allowed and predicting no change gives 0.70. A change of insulator was 0.69 eV off for electrons, against 0.64, and 0.87 for holes, against 0.92. Without silica, both were about twice as far off as predicting no change. Against internal photoemission, the conduction edges of insulators other than silica lay 0.5 eV too low on silicon, on average, and 0.5 eV too high on germanium. Barriers for holes were 0.7 eV too high on average, and Al₂O₃'s and HfO₂'s on silicon 0.9 to 2.3 eV too high. Nine of the alloy channels weren't compared, SiGe among them. The channel's gap, which the barrier for electrons subtracts, is unchecked, as are the density, the permittivity and the bonds.", "properties": {}}, "caveats": ["The potential feels no long-range field, and it sets where the ions near the interface end up, and so the interface's dipole. Melting eight pairs again in r²SCAN moved their mean barriers by up to 0.7 eV, and the standard errors leave that out.", "A stack has a gap if r²SCAN gives it over 0.3 eV at its one k-point. The others are averaged in, and the mean is unsound if they are the majority.", "By our own rule, a cell is partly crystallised if its cations' strongest Bragg peak is over half a perfect crystal's. Glassy ones have 0.15 to 0.4 of it, and some lie between.", "The hybrid's gaps of these glasses can miss those of real films by about 2 eV either way. Silica's is 9.9 eV against a measured 8.9 (Afanas'ev and Stesmans, 2000)."], "this_stack": {"electron_barrier_ev": 1.437, "hole_barrier_ev": 1.991, "r2scan_gap_at_one_k_point_ev": 0.939}, "mean_of_all_stacks": {"electron_barrier_ev": 1.677, "hole_barrier_ev": 1.75, "percent_with_a_gap": 50.0}, "partly_crystallised": false, "strongest_bragg_peak_of_the_cations": 0.248, "mean_atom_of_the_channel_faces": {"bonds_to_insulator_anions": 2.0, "bonds_to_insulator_cations": 0.062, "bonds_along_the_face": 0.0, "share_with_under_four_bonds": 0.0}, "largest_force_left_ev_angstrom": 0.09, "quench_ps": 13.8, "structure_from_learned_potential": {"lattice_angstrom": [[11.106, 0.0, 0.0], [0.0, 11.106, 0.0], [0.0, 0.0, 30.13]], "sites_fractional": [["Si", 0.0203, 0.9972, 0.4663], ["Ge", 0.3044, 0.3092, 0.477], ["Si", 0.0292, 0.5062, 0.4549], ["Ge", 0.2406, 0.7202, 0.4572], ["Si", 0.5371, 0.0069, 0.4642], ["Ge", 0.7259, 0.2323, 0.4687], ["Si", 0.5178, 0.4961, 0.4525], ["Ge", 0.7256, 0.699, 0.4677], ["Si", 0.1444, 0.3661, 0.4169], ["Ge", 0.3862, 0.1303, 0.4254], ["Si", 0.123, 0.8708, 0.4157], ["Ge", 0.3909, 0.6228, 0.4101], ["Si", 0.6277, 0.3604, 0.4118], ["Ge", 0.8858, 0.1233, 0.4224], ["Si", 0.6329, 0.8656, 0.4178], ["Ge", 0.8781, 0.6177, 0.4152], ["Si", 0.0075, 0.2479, 0.3722], ["Ge", 0.2525, 0.0046, 0.3734], ["Si", 0.0005, 0.7484, 0.3693], ["Ge", 0.2499, 0.5005, 0.368], ["Si", 0.4984, 0.2423, 0.3693], ["Ge", 0.7538, 0.0019, 0.3722], ["Si", 0.5089, 0.7558, 0.368], ["Ge", 0.7486, 0.4958, 0.3683], ["Si", 0.1223, 0.125, 0.3225], ["Ge", 0.3778, 0.375, 0.3225], ["Si", 0.1223, 0.625, 0.3225], ["Ge", 0.3778, 0.875, 0.3225], ["Si", 0.6223, 0.125, 0.3225], ["Ge", 0.8778, 0.375, 0.3225], ["Si", 0.6223, 0.625, 0.3225], ["Ge", 0.8778, 0.875, 0.3225], ["Si", 0.0027, 0.0, 0.2765], ["Ge", 0.2472, 0.25, 0.2765], ["Si", 0.0027, 0.5, 0.2765], ["Ge", 0.2472, 0.75, 0.2765], ["Si", 0.5027, 0.0, 0.2765], ["Ge", 0.7472, 0.25, 0.2765], ["Si", 0.5027, 0.5, 0.2765], ["Ge", 0.7472, 0.75, 0.2765], ["Si", 0.1223, 0.375, 0.2304], ["Ge", 0.3778, 0.125, 0.2304], ["Si", 0.1223, 0.875, 0.2304], ["Ge", 0.3778, 0.625, 0.2304], ["Si", 0.6223, 0.375, 0.2304], ["Ge", 0.8778, 0.125, 0.2304], ["Si", 0.6223, 0.875, 0.2304], ["Ge", 0.8778, 0.625, 0.2304], ["Si", 0.0027, 0.25, 0.1843], ["Ge", 0.2472, 0.0, 0.1843], ["Si", 0.0027, 0.75, 0.1843], ["Ge", 0.2472, 0.5, 0.1843], ["Si", 0.5027, 0.25, 0.1843], ["Ge", 0.7472, 0.0, 0.1843], ["Si", 0.5027, 0.75, 0.1843], ["Ge", 0.7472, 0.5, 0.1843], ["Si", 0.1223, 0.125, 0.1382], ["Ge", 0.3778, 0.375, 0.1382], ["Si", 0.1223, 0.625, 0.1382], ["Ge", 0.3778, 0.875, 0.1382], ["Si", 0.6223, 0.125, 0.1382], ["Ge", 0.8778, 0.375, 0.1382], ["Si", 0.6223, 0.625, 0.1382], ["Ge", 0.8778, 0.875, 0.1382], ["Si", 0.9944, 0.006, 0.0929], ["Ge", 0.2404, 0.2604, 0.0898], ["Si", 0.9995, 0.5016, 0.0891], ["Ge", 0.2438, 0.7542, 0.0932], ["Si", 0.4917, 0.0088, 0.0938], ["Ge", 0.7483, 0.2509, 0.0893], ["Si", 0.5029, 0.4982, 0.0903], ["Ge", 0.7473, 0.7501, 0.0921], ["Si", 0.1194, 0.3858, 0.0387], ["Ge", 0.3735, 0.1372, 0.0454], ["Si", 0.1136, 0.8817, 0.0494], ["Ge", 0.3709, 0.6274, 0.0485], ["Si", 0.6235, 0.3731, 0.0413], ["Ge", 0.8735, 0.1207, 0.0415], ["Si", 0.6091, 0.8773, 0.0527], ["Ge", 0.8746, 0.6271, 0.0424], ["Si", 0.0194, 0.2305, 0.9981], ["Ge", 0.2307, 0.0126, 0.002], ["Si", 0.0094, 0.754, 0.0011], ["Ge", 0.2242, 0.5567, 0.9935], ["Si", 0.512, 0.238, 0.9965], ["Ge", 0.6973, 0.0103, 0.0001], ["Si", 0.5041, 0.7445, 0.0056], ["Ge", 0.7186, 0.5341, 0.9929], ["Hf", 0.9666, 0.7548, 0.8332], ["Hf", 0.4867, 0.5182, 0.5469], ["O", 0.4595, 0.3307, 0.9598], ["O", 0.5448, 0.1487, 0.7169], ["O", 0.8089, 0.2581, 0.6444], ["O", 0.5255, 0.4715, 0.8853], ["Hf", 0.5125, 0.433, 0.8063], ["Hf", 0.6212, 0.6323, 0.7367], ["O", 0.1838, 0.9473, 0.6932], ["Hf", 0.2296, 0.7771, 0.9227], ["Hf", 0.2652, 0.3436, 0.7847], ["N", 0.576, 0.1068, 0.9772], ["Hf", 0.6785, 0.3256, 0.5966], ["Hf", 0.1594, 0.5062, 0.545], ["N", 0.1801, 0.5351, 0.7548], ["O", 0.7762, 0.0528, 0.754], ["N", 0.8527, 0.7054, 0.614], ["O", 0.9558, 0.4449, 0.676], ["O", 0.2955, 0.7349, 0.6899], ["Hf", 0.7396, 0.7525, 0.9275], ["N", 0.0963, 0.6227, 0.8448], ["O", 0.3386, 0.4222, 0.6644], ["Hf", 0.6133, 0.9794, 0.7454], ["Hf", 0.8038, 0.4926, 0.5269], ["Hf", 0.3441, 0.8489, 0.7424], ["O", 0.5016, 0.6971, 0.5784], ["O", 0.6663, 0.8737, 0.8039], ["N", 0.6202, 0.5701, 0.4875], ["Hf", 0.3935, 0.3252, 0.8964], ["N", 0.64, 0.1043, 0.4898], ["Hf", 0.8451, 0.0995, 0.6944], ["Hf", 0.9991, 0.5783, 0.7316], ["N", 0.9612, 0.7346, 0.7634], ["Hf", 0.1735, 0.1351, 0.6881], ["O", 0.8623, 0.4301, 0.5893], ["N", 0.1854, 0.2014, 0.6226], ["O", 0.4446, 0.9633, 0.7804], ["O", 0.1934, 0.821, 0.7756], ["O", 0.6209, 0.3765, 0.6589], ["Hf", 0.4772, 0.6229, 0.9189], ["O", 0.0041, 0.1667, 0.6728], ["Hf", 0.4835, 0.3162, 0.6998], ["N", 0.0298, 0.1056, 0.8915], ["O", 0.3031, 0.7968, 0.6107], ["N", 0.5388, 0.9504, 0.871], ["N", 0.4119, 0.4291, 0.7491], ["Hf", 0.8002, 0.7725, 0.6777], ["Hf", 0.7778, 0.4025, 0.6959], ["O", 0.6472, 0.7858, 0.6404], ["O", 0.7932, 0.072, 0.9113], ["Hf", 0.5319, 0.0656, 0.6493], ["O", 0.0586, 0.6727, 0.6699], ["Hf", 0.8888, 0.2201, 0.8961], ["O", 0.834, 0.2586, 0.7308], ["O", 0.9804, 0.1833, 0.5685], ["O", 0.612, 0.1111, 0.8076], ["Hf", 0.3087, 0.3364, 0.6059], ["O", 0.6947, 0.015, 0.6738], ["O", 0.4983, 0.9467, 0.5995], ["Hf", 0.155, 0.817, 0.6458], ["O", 0.2699, 0.2342, 0.7304], ["O", 0.9956, 0.9385, 0.8121], ["O", 0.9691, 0.9079, 0.5048], ["O", 0.6288, 0.1481, 0.5959], ["O", 0.3196, 0.5213, 0.5733], ["Hf", 0.2492, 0.6369, 0.8074], ["O", 0.6639, 0.5212, 0.575], ["O", 0.4649, 0.9192, 0.6904], ["O", 0.6634, 0.9002, 0.9544], ["O", 0.0837, 0.838, 0.892], ["Hf", 0.0535, 0.1166, 0.8173], ["O", 0.8786, 0.399, 0.8753], ["N", 0.8093, 0.6832, 0.5225], ["O", 0.0644, 0.0872, 0.7497], ["Hf", 0.7182, 0.9989, 0.8503], ["O", 0.0998, 0.3135, 0.8163], ["Hf", 0.941, 0.8049, 0.5578], ["O", 0.3099, 0.5723, 0.9414], ["O", 0.6388, 0.3909, 0.7454], ["O", 0.3645, 0.7314, 0.8753], ["Hf", 0.3331, 0.5556, 0.7082], ["O", 0.3339, 0.4897, 0.8306], ["Hf", 0.6288, 0.0105, 0.55], ["Hf", 0.4216, 0.0916, 0.8336], ["Hf", 0.9757, 0.5629, 0.6217], ["Hf", 0.2137, 0.119, 0.9044], ["O", 0.2252, 0.2993, 0.9084], ["Hf", 0.3656, 0.8687, 0.5507], ["Hf", 0.9961, 0.2853, 0.6198], ["O", 0.4332, 0.7968, 0.9597], ["O", 0.4946, 0.3611, 0.5806], ["Hf", 0.039, 0.8982, 0.7485], ["N", 0.5009, 0.6195, 0.6871], ["N", 0.2703, 0.9585, 0.9439], ["O", 0.6152, 0.5923, 0.806], ["O", 0.73, 0.322, 0.5223], ["N", 0.234, 0.3061, 0.5339], ["N", 0.7839, 0.5969, 0.7043], ["N", 0.1312, 0.6898, 0.9747], ["Hf", 0.7222, 0.517, 0.8666], ["O", 0.4212, 0.2084, 0.6466], ["O", 0.1071, 0.0996, 0.4867], ["Hf", 0.149, 0.1434, 0.55], ["O", 0.2624, 0.0064, 0.5538], ["O", 0.8542, 0.6125, 0.8422], ["O", 0.7755, 0.5606, 0.9346], ["O", 0.138, 0.5946, 0.4763], ["N", 0.8335, 0.8516, 0.8772], ["O", 0.9218, 0.4634, 0.773], ["Hf", 0.7391, 0.2323, 0.7878], ["Hf", 0.9482, 0.9465, 0.9142], ["N", 0.5985, 0.6468, 0.9769], ["N", 0.2332, 0.0859, 0.8372], ["Hf", 0.465, 0.7623, 0.6465], ["O", 0.666, 0.805, 0.7258], ["O", 0.2872, 0.747, 0.5121], ["N", 0.4173, 0.4318, 0.4888], ["N", 0.8573, 0.1642, 0.8303], ["O", 0.0555, 0.6525, 0.5666], ["N", 0.1086, 0.4331, 0.6022], ["N", 0.6189, 0.6963, 0.8829], ["O", 0.9182, 0.9167, 0.6946], ["O", 0.9768, 0.4583, 0.5038], ["O", 0.9381, 0.2799, 0.9582], ["O", 0.7558, 0.8901, 0.5627], ["Hf", 0.4795, 0.9876, 0.9331], ["O", 0.6746, 0.3627, 0.8317], ["Hf", 0.6903, 0.7157, 0.5794], ["N", 0.4169, 0.7129, 0.7772], ["Hf", 0.5272, 0.7838, 0.8315], ["O", 0.9152, 0.8277, 0.9667], ["O", 0.0461, 0.888, 0.6025], ["N", 0.4107, 0.1402, 0.9022], ["Hf", 0.9983, 0.467, 0.8315], ["N", 0.4139, 0.2767, 0.8245], ["N", 0.503, 0.9245, 0.5106], ["O", 0.1231, 0.131, 0.9806]]}, "structure_after_r2scan": {"lattice_angstrom": [[11.106, 0.0, 0.0], [0.0, 11.106, 0.0], [0.0, 0.0, 30.13]], "sites_fractional": [["Si", 0.0177, 0.9966, 0.4646], ["Ge", 0.301, 0.3121, 0.4751], ["Si", 0.0268, 0.5091, 0.453], ["Ge", 0.2389, 0.7224, 0.4555], ["Si", 0.5351, 0.0077, 0.4631], ["Ge", 0.7222, 0.2321, 0.4666], ["Si", 0.5147, 0.4963, 0.4507], ["Ge", 0.7213, 0.6998, 0.4663], ["Si", 0.1412, 0.3673, 0.4161], ["Ge", 0.3849, 0.1321, 0.4255], ["Si", 0.1226, 0.8718, 0.4146], ["Ge", 0.389, 0.6251, 0.4094], ["Si", 0.6247, 0.3597, 0.4106], ["Ge", 0.8836, 0.1247, 0.4221], ["Si", 0.6292, 0.8666, 0.4169], ["Ge", 0.8754, 0.6211, 0.4142], ["Si", 0.006, 0.2475, 0.3714], ["Ge", 0.2526, 0.0055, 0.3724], ["Si", 0.0006, 0.7496, 0.3684], ["Ge", 0.249, 0.5004, 0.3674], ["Si", 0.4967, 0.2415, 0.3683], ["Ge", 0.7525, 0.0013, 0.3716], ["Si", 0.5078, 0.7558, 0.3669], ["Ge", 0.7479, 0.4951, 0.3678], ["Si", 0.1223, 0.125, 0.3225], ["Ge", 0.3778, 0.375, 0.3225], ["Si", 0.1223, 0.625, 0.3225], ["Ge", 0.3778, 0.875, 0.3225], ["Si", 0.6223, 0.125, 0.3225], ["Ge", 0.8778, 0.375, 0.3225], ["Si", 0.6223, 0.625, 0.3225], ["Ge", 0.8778, 0.875, 0.3225], ["Si", 0.0027, 0.0, 0.2765], ["Ge", 0.2472, 0.25, 0.2765], ["Si", 0.0027, 0.5, 0.2765], ["Ge", 0.2472, 0.75, 0.2765], ["Si", 0.5027, 0.0, 0.2765], ["Ge", 0.7472, 0.25, 0.2765], ["Si", 0.5027, 0.5, 0.2765], ["Ge", 0.7472, 0.75, 0.2765], ["Si", 0.1223, 0.375, 0.2304], ["Ge", 0.3778, 0.125, 0.2304], ["Si", 0.1223, 0.875, 0.2304], ["Ge", 0.3778, 0.625, 0.2304], ["Si", 0.6223, 0.375, 0.2304], ["Ge", 0.8778, 0.125, 0.2304], ["Si", 0.6223, 0.875, 0.2304], ["Ge", 0.8778, 0.625, 0.2304], ["Si", 0.0027, 0.25, 0.1843], ["Ge", 0.2472, 0.0, 0.1843], ["Si", 0.0027, 0.75, 0.1843], ["Ge", 0.2472, 0.5, 0.1843], ["Si", 0.5027, 0.25, 0.1843], ["Ge", 0.7472, 0.0, 0.1843], ["Si", 0.5027, 0.75, 0.1843], ["Ge", 0.7472, 0.5, 0.1843], ["Si", 0.1223, 0.125, 0.1382], ["Ge", 0.3778, 0.375, 0.1382], ["Si", 0.1223, 0.625, 0.1382], ["Ge", 0.3778, 0.875, 0.1382], ["Si", 0.6223, 0.125, 0.1382], ["Ge", 0.8778, 0.375, 0.1382], ["Si", 0.6223, 0.625, 0.1382], ["Ge", 0.8778, 0.875, 0.1382], ["Si", 0.9937, 0.0062, 0.0929], ["Ge", 0.2402, 0.2599, 0.0902], ["Si", 0.9987, 0.5013, 0.0895], ["Ge", 0.2431, 0.7547, 0.0934], ["Si", 0.4917, 0.0088, 0.0937], ["Ge", 0.7487, 0.2511, 0.0896], ["Si", 0.5017, 0.4989, 0.0905], ["Ge", 0.7468, 0.7509, 0.0922], ["Si", 0.1185, 0.3851, 0.0389], ["Ge", 0.373, 0.1366, 0.045], ["Si", 0.1125, 0.8814, 0.0494], ["Ge", 0.3708, 0.6284, 0.0483], ["Si", 0.6226, 0.3732, 0.0417], ["Ge", 0.8735, 0.1211, 0.041], ["Si", 0.6094, 0.878, 0.0522], ["Ge", 0.8747, 0.6283, 0.0426], ["Si", 0.0188, 0.2311, 0.9978], ["Ge", 0.229, 0.0124, 0.0019], ["Si", 0.009, 0.7541, 0.0012], ["Ge", 0.2235, 0.5569, 0.9937], ["Si", 0.5117, 0.2384, 0.9966], ["Ge", 0.695, 0.0118, 0.9996], ["Si", 0.5043, 0.7449, 0.0057], ["Ge", 0.7183, 0.5342, 0.9936], ["Hf", 0.9609, 0.7527, 0.8322], ["Hf", 0.4826, 0.5193, 0.5458], ["O", 0.4577, 0.3296, 0.9598], ["O", 0.5469, 0.1551, 0.7155], ["O", 0.8066, 0.2602, 0.6427], ["O", 0.523, 0.4711, 0.8858], ["Hf", 0.5072, 0.4361, 0.8053], ["Hf", 0.622, 0.6321, 0.7362], ["O", 0.1811, 0.9499, 0.6919], ["Hf", 0.2308, 0.7764, 0.9236], ["Hf", 0.2595, 0.349, 0.7835], ["N", 0.577, 0.1093, 0.976], ["Hf", 0.6766, 0.3275, 0.5951], ["Hf", 0.1558, 0.5047, 0.5433], ["N", 0.1785, 0.5359, 0.7533], ["O", 0.773, 0.0532, 0.7531], ["N", 0.85, 0.7059, 0.6125], ["O", 0.9532, 0.4471, 0.6745], ["O", 0.2949, 0.7379, 0.6886], ["Hf", 0.7388, 0.7498, 0.9284], ["N", 0.0901, 0.6211, 0.8433], ["O", 0.339, 0.4278, 0.6625], ["Hf", 0.6102, 0.9799, 0.7446], ["Hf", 0.8029, 0.4932, 0.5255], ["Hf", 0.3409, 0.8535, 0.7412], ["O", 0.4984, 0.6983, 0.577], ["O", 0.6607, 0.8726, 0.8034], ["N", 0.6177, 0.5707, 0.4847], ["Hf", 0.3909, 0.3252, 0.8967], ["N", 0.6396, 0.1031, 0.4878], ["Hf", 0.8414, 0.1016, 0.6937], ["Hf", 0.9954, 0.5803, 0.7304], ["N", 0.9566, 0.7354, 0.7629], ["Hf", 0.1693, 0.1368, 0.6873], ["O", 0.86, 0.4327, 0.5873], ["N", 0.181, 0.203, 0.6212], ["O", 0.4395, 0.9714, 0.7778], ["O", 0.1896, 0.8216, 0.7736], ["O", 0.6198, 0.3803, 0.6567], ["Hf", 0.4758, 0.6217, 0.9197], ["O", 0.0009, 0.1703, 0.673], ["Hf", 0.4838, 0.321, 0.6979], ["N", 0.0276, 0.1046, 0.8906], ["O", 0.3008, 0.8019, 0.6098], ["N", 0.5352, 0.9497, 0.8707], ["N", 0.4096, 0.4298, 0.7477], ["Hf", 0.7967, 0.7766, 0.676], ["Hf", 0.7759, 0.406, 0.6946], ["O", 0.6443, 0.7865, 0.6387], ["O", 0.791, 0.0707, 0.9103], ["Hf", 0.5301, 0.0685, 0.648], ["O", 0.0568, 0.6744, 0.6687], ["Hf", 0.8863, 0.2179, 0.8961], ["O", 0.8253, 0.2604, 0.7295], ["O", 0.9766, 0.1849, 0.5672], ["O", 0.6113, 0.1114, 0.8079], ["Hf", 0.306, 0.3388, 0.6052], ["O", 0.6927, 0.0165, 0.6722], ["O", 0.4968, 0.949, 0.5983], ["Hf", 0.1531, 0.8193, 0.645], ["O", 0.2602, 0.2398, 0.7296], ["O", 0.9929, 0.9373, 0.8119], ["O", 0.9662, 0.906, 0.5024], ["O", 0.6261, 0.1508, 0.594], ["O", 0.3163, 0.5222, 0.5712], ["Hf", 0.2422, 0.6411, 0.8054], ["O", 0.6614, 0.522, 0.5725], ["O", 0.4635, 0.9228, 0.6887], ["O", 0.6638, 0.8995, 0.9538], ["O", 0.0851, 0.8378, 0.8927], ["Hf", 0.0517, 0.1165, 0.8171], ["O", 0.8735, 0.3972, 0.8749], ["N", 0.8062, 0.6836, 0.5206], ["O", 0.0601, 0.0871, 0.7496], ["Hf", 0.7123, 0.996, 0.8505], ["O", 0.0959, 0.3143, 0.8155], ["Hf", 0.9384, 0.8048, 0.5564], ["O", 0.3077, 0.5696, 0.941], ["O", 0.6367, 0.4087, 0.7426], ["O", 0.3651, 0.7305, 0.8762], ["Hf", 0.3326, 0.5583, 0.7073], ["O", 0.3322, 0.4969, 0.8277], ["Hf", 0.6271, 0.0114, 0.5489], ["Hf", 0.4178, 0.0945, 0.8331], ["Hf", 0.9742, 0.5647, 0.6206], ["Hf", 0.211, 0.1191, 0.9046], ["O", 0.2223, 0.2993, 0.9074], ["Hf", 0.3637, 0.8714, 0.5496], ["Hf", 0.9942, 0.2852, 0.6189], ["O", 0.4313, 0.795, 0.9602], ["O", 0.4913, 0.3624, 0.5789], ["Hf", 0.0339, 0.8992, 0.7482], ["N", 0.5004, 0.6237, 0.6869], ["N", 0.2701, 0.9585, 0.9444], ["O", 0.6064, 0.5975, 0.8063], ["O", 0.729, 0.3242, 0.519], ["N", 0.2287, 0.3073, 0.5317], ["N", 0.7848, 0.602, 0.7028], ["N", 0.1306, 0.6894, 0.9747], ["Hf", 0.7184, 0.515, 0.8668], ["O", 0.4178, 0.2112, 0.6458], ["O", 0.1031, 0.0994, 0.4853], ["Hf", 0.1452, 0.1453, 0.5485], ["O", 0.2605, 0.0089, 0.5517], ["O", 0.8492, 0.6091, 0.8405], ["O", 0.7733, 0.5565, 0.9348], ["O", 0.1365, 0.5968, 0.4735], ["N", 0.831, 0.8491, 0.8769], ["O", 0.9206, 0.4627, 0.7713], ["Hf", 0.7383, 0.232, 0.7879], ["Hf", 0.9474, 0.9437, 0.9133], ["N", 0.598, 0.6464, 0.9775], ["N", 0.2309, 0.0834, 0.8373], ["Hf", 0.4628, 0.7656, 0.6455], ["O", 0.6645, 0.8074, 0.7246], ["O", 0.2843, 0.7517, 0.5102], ["N", 0.4142, 0.434, 0.4872], ["N", 0.8568, 0.1653, 0.8294], ["O", 0.0499, 0.6513, 0.5641], ["N", 0.107, 0.4338, 0.6009], ["N", 0.6181, 0.6947, 0.8837], ["O", 0.9157, 0.9193, 0.6934], ["O", 0.9757, 0.4593, 0.5017], ["O", 0.9397, 0.2797, 0.9571], ["O", 0.7534, 0.8907, 0.5609], ["Hf", 0.4771, 0.9882, 0.933], ["O", 0.671, 0.3659, 0.8293], ["Hf", 0.6878, 0.7166, 0.578], ["N", 0.4127, 0.7167, 0.7762], ["Hf", 0.5244, 0.7787, 0.8313], ["O", 0.917, 0.8268, 0.966], ["O", 0.0443, 0.8874, 0.601], ["N", 0.4083, 0.1404, 0.9017], ["Hf", 0.992, 0.4661, 0.8308], ["N", 0.4074, 0.2802, 0.8241], ["N", 0.5011, 0.9268, 0.5093], ["O", 0.1234, 0.1327, 0.9801]]}, "definitions": "The barrier for holes is the channel's valence edge less the insulator's, and that for electrons is the insulator's conduction edge less the channel's. By our own rule, the glass's valence edge passes over one filled level for every 20 anions, which in oxides usually puts it 0.2 to 0.7 eV under the highest, and with nitrogen can put it further. Its conduction edge passes over up to as many empty levels that are spread over fewer than ten atoms.", "run_times": ["r²SCAN and HSE06 on the channel's crystal in our DFT code (8 atoms): 40 s on 16 vCPUs (AMD EPYC).", "melt, quench and vibrations of the glass with PET-MAD, 6 runs (104 atoms): 945 to 2,884 s each on 4 vCPUs (AMD EPYC, Intel Xeon).", "r²SCAN relaxation of the glass in our DFT code, 6 runs (104 atoms): 218 to 362 s each on 16 vCPUs (AMD EPYC, Intel Xeon).", "levels of the glass in our DFT code, once with HSE06 and twice with dielectric-dependent PBE0, 6 runs (104 atoms): 527 to 971 s each on 16 vCPUs (AMD EPYC, Intel Xeon).", "melt and quench of the insulator on the channel with PET-MAD, 10 runs (225 atoms): 524 to 1,427 s each on 16 vCPUs (AMD EPYC, Intel Xeon).", "r²SCAN relaxation of the stack in our DFT code, 10 runs (225 atoms): 191 to 977 s each on 16 vCPUs (AMD EPYC, Intel Xeon)."]}